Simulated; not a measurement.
{"conductor": "Rh (fcc)", "space_group": "Fm-3m (225)", "shape": "a free-standing (111) film", "atoms_in_the_bare_cut's_repeat": "Rh3", "cover_on_the_upper_face": "O", "nominal_thickness_nm_at_r²SCAN's_lattice": 0.66, "series": ["The (111) films of Rh (fcc), with O on the upper face", "Covers on the 0.66 nm (111) film of Rh (fcc)"], "about": "The ballistic conductance counts the channels that are open along the current, with the atoms at rest. It's the most that this perfect periodic structure could pass, with ideal contacts, and isn't a resistivity: a real line conducts far less once it's longer than a mean free path, and roughness can scatter its surface's states most.", "method": "Plane-wave PAW DFT in VASP, in r²SCAN, PBEsol and RPBE, at 450 eV, with the datasets O and Rh_pv, about 13 Å of vacuum and no dipole correction. The structure is r²SCAN's, and in PBEsol and RPBE it's scaled evenly to that method's own bulk volume, without being relaxed again. The self-consistent run, which gives the work function, has a Gaussian smearing of 0.06 eV, and k-points that span 60 Å or more. In its fixed potential we took the bands and their slopes at 1530 k-points in r²SCAN, on a mesh that is 3 times as fine near the Fermi level. Our own script then continued each level linearly across its cell of that mesh, found the chemical potential at 300 K, and averaged the number of open channels over the electrons' energies. The bulk's values are calculated likewise, along the same direction. The nominal thickness is that of a layer that holds the conductor's atoms at the bulk's mean volume for an atom. The adsorption energy is over the bare film and half of a molecule of O2, at 0 K and with no zero-point energy, so a negative one binds. 1 fΩ m² is 10⁻¹⁵ Ω m², and one quantum is 77.5 µS.", "structure_found_by": "It's a flat cut through the crystal. It keeps r²SCAN's bulk lattice along its plane, in the shortest repeat. PBEsol relaxed all its atoms, both as cut and from a shaken start with no symmetry. The shaken one ended no lower, to within 4 meV, so r²SCAN then relaxed the other. Longer repeats and other packings weren't searched, so it needn't be the lowest form, and a real film might reconstruct or break up. One O atom in each 2 of those repeats was then set on the upper face at 6 places in turn, and the whole film was shaken and relaxed in PBEsol. Those ended up to 0.05 eV apart, and r²SCAN relaxed the lowest, in any symmetry that it nearly had and that cost it no energy. It did the same for the next that was over 0.02 eV higher, and this is the lower of the two. Other coverages, other orders and starts beneath the face weren't tried. The cover has one atom in every 2 repeats of the bare film, or 8.0 per nm². It's perfectly ordered, so it changes the bands but scatters nothing. Its atoms lie 2.7 Å apart, in rows that are 4.7 Å apart and run at 60° to [10-1] and 30° to [1-21]. r²SCAN's relaxation has 0.1 eV of smearing, and k-points that span 40 Å or more. With those it also tried a start with parallel moments and one with mixed signs. The cell is 0.021 eV lower with moments, so it was relaxed again with them, and the other methods start from those. Each method's final run also started from larger moments, whose state is taken, with no further relaxation, if it's over 3 meV lower. Another magnetic order may be lower still.", "tests": "Our sums gave free electrons' exact conductance within 1% in one, two and three dimensions, but they can miscount at a node or a small gap, usually upwards, unless the mesh there is very fine. Several metals' bulk conductances are within about 1% of those that a second code, our DFT code, gave by another method, and CoSi's and CuAl2's within 3%. A finer mesh moved most tested bulks' by at most about 1%. In seven films, of Cu, Ru, Mo, NiAl, MoP, CoSi and NbAs, a cutoff of 600 eV, 5 Å more vacuum, denser k-points or a finer mesh for the bands moved r²SCAN's conductance by at most 1.1%, its excess energy by 0.4% and its work function by 0.03 eV (0.7%). ", "lab_check": "The conductance hasn't been checked against measurements. The work functions missed our check, on 24 clean faces of ten elements, in films of 1.5 nm or more, against Derry, Kern and Worth's recommended values (as arXiv:1902.07811 quotes them). On average r²SCAN's were 0.28 eV (5.9%) off, PBEsol's 0.20 eV (4.2%) and RPBE's 0.41 eV (8.7%), mostly too low, where our mark was 5%. Their changes between faces were 38 to 43% off, against a mark of 35%, though about 89% had the right sign.", "doubts": ["Some of these results are doubtful; see the notes after them."], "results": {"r²SCAN": {"ballistic_conductance_along": {"[10-1]": {"in_quanta_of_2e2_over_h_per_nm_of_width": 11.4, "per_area_of_the_cross_section_per_fOhm_m2": 1.34, "the_bulk's_per_fOhm_m2": 2.31, "over_the_bulk's": 0.58, "over_the_bare_film's": 0.639, "quanta_with_the_chemical_potential_shifted_by_eV": {"-0.2": 12.9, "-0.1": 12.5, "+0.1": 11.2, "+0.2": 10.9}, "percent_in_the_up_spin": 46, "conductivity_over_the_bulk's_if_all_states_had_one_lifetime": 0.354}, "[1-21]": {"in_quanta_of_2e2_over_h_per_nm_of_width": 12.3, "per_area_of_the_cross_section_per_fOhm_m2": 1.44, "the_bulk's_per_fOhm_m2": 2.31, "over_the_bulk's": 0.625, "over_the_bare_film's": 0.709, "quanta_with_the_chemical_potential_shifted_by_eV": {"-0.2": 13.5, "-0.1": 13.3, "+0.1": 12.1, "+0.2": 11.6}, "percent_in_the_up_spin": 49, "conductivity_over_the_bulk's_if_all_states_had_one_lifetime": 0.413}}, "density_of_states_at_the_chemical_potential_per_eV_and_atom_of_the_conductor": 1.25, "the_bulk's_density_of_states": 1.23, "mean_of_the_two_faces'_work_functions_eV": 5.6, "adsorption_energy_eV_per_atom": -1.89, "moments_in_the_atoms'_spheres_muB": {"least": 0.0, "most": 0.87, "sum": 3.13}}, "PBEsol": {"lengths_scaled_by": 0.9935, "ballistic_conductance_along": {"[10-1]": {"in_quanta_of_2e2_over_h_per_nm_of_width": 12.7, "per_area_of_the_cross_section_per_fOhm_m2": 1.5, "the_bulk's_per_fOhm_m2": 2.33, "over_the_bulk's": 0.645, "over_the_bare_film's": 0.708, "quanta_with_the_chemical_potential_shifted_by_eV": {"-0.2": 13.9, "-0.1": 12.7, "+0.1": 12.4, "+0.2": 11.7}, "percent_in_the_up_spin": 52, "conductivity_over_the_bulk's_if_all_states_had_one_lifetime": 0.362}, "[1-21]": {"in_quanta_of_2e2_over_h_per_nm_of_width": 12.9, "per_area_of_the_cross_section_per_fOhm_m2": 1.53, "the_bulk's_per_fOhm_m2": 2.32, "over_the_bulk's": 0.66, "over_the_bare_film's": 0.744, "quanta_with_the_chemical_potential_shifted_by_eV": {"-0.2": 13.8, "-0.1": 12.8, "+0.1": 13.3, "+0.2": 12.7}, "percent_in_the_up_spin": 52, "conductivity_over_the_bulk's_if_all_states_had_one_lifetime": 0.37}}, "density_of_states_at_the_chemical_potential_per_eV_and_atom_of_the_conductor": 1.73, "the_bulk's_density_of_states": 1.24, "mean_of_the_two_faces'_work_functions_eV": 5.66, "adsorption_energy_eV_per_atom": -1.93, "moments_in_the_atoms'_spheres_muB": {"least": 0.0, "most": 0.08, "sum": 0.2}}, "RPBE": {"lengths_scaled_by": 1.0128, "ballistic_conductance_along": {"[10-1]": {"in_quanta_of_2e2_over_h_per_nm_of_width": 12.1, "per_area_of_the_cross_section_per_fOhm_m2": 1.41, "the_bulk's_per_fOhm_m2": 2.26, "over_the_bulk's": 0.622, "over_the_bare_film's": 0.687, "quanta_with_the_chemical_potential_shifted_by_eV": {"-0.2": 13.2, "-0.1": 13.0, "+0.1": 11.7, "+0.2": 11.3}, "percent_in_the_up_spin": 52, "conductivity_over_the_bulk's_if_all_states_had_one_lifetime": 0.353}, "[1-21]": {"in_quanta_of_2e2_over_h_per_nm_of_width": 12.6, "per_area_of_the_cross_section_per_fOhm_m2": 1.47, "the_bulk's_per_fOhm_m2": 2.26, "over_the_bulk's": 0.65, "over_the_bare_film's": 0.737, "quanta_with_the_chemical_potential_shifted_by_eV": {"-0.2": 13.2, "-0.1": 13.1, "+0.1": 12.5, "+0.2": 12.2}, "percent_in_the_up_spin": 52, "conductivity_over_the_bulk's_if_all_states_had_one_lifetime": 0.37}}, "density_of_states_at_the_chemical_potential_per_eV_and_atom_of_the_conductor": 1.76, "the_bulk's_density_of_states": 1.38, "mean_of_the_two_faces'_work_functions_eV": 5.44, "adsorption_energy_eV_per_atom": -1.42, "moments_in_the_atoms'_spheres_muB": {"least": 0.0, "most": 0.24, "sum": 0.61}}}, "agreement_on_the_conductance_per_area": {"[10-1]": {"range_across_methods_as_percent_of_their_mean": 11, "it_is": "below the bulk's in every method"}, "[1-21]": {"range_across_methods_as_percent_of_their_mean": 6, "it_is": "below the bulk's in every method"}}, "inside_the_film": {"about": "In r²SCAN. The shares of the conductance along [10-1] weigh each state by its projections on the atoms' spheres, which favour d orbitals.", "layers": 3, "spacings_of_the_top_layers_in_the_bulk_and_here_A": [[2.197, 2.249], [2.197, 2.166]], "the_cover": {"atoms_per_nm2": 8.0, "height_over_the_conductor's_highest_atom_A": 1.16, "bonds_within_1.25_times_its_shortest_A": {"Rh": [1.96, 1.98, 1.98]}, "percent_of_the_conductance": 2.2}, "percent_of_the_conductance_by_layer_from_the_top": [["Rh2", 28.1], ["Rh2", 36.3], ["Rh2", 33.4]]}, "structure_in_r²SCAN": {"repeat_A": [[4.0353, 2.3298, 0.0], [-1.3451, 2.3298, 0.0]], "currents'_directions": {"[10-1]": [1.0, 0.0, 0.0], "[1-21]": [0.0, -1.0, 0.0]}, "atoms_A": [["Rh", 2.84, 1.571, 7.552], ["Rh", 1.497, 0.795, 9.689], ["Rh", 0.058, -0.035, 11.999], ["Rh", 4.188, 3.902, 7.547], ["Rh", 2.838, 3.123, 9.741], ["Rh", 1.467, 2.331, 11.929], ["O", 0.146, 1.568, 13.163]], "their_moments_muB": [0.87, 0.64, 0.13, 0.78, 0.48, 0.26, 0.01]}, "notes_on_the_results": {"doubts": ["It has moments in r²SCAN, unlike the bulk in these runs. r²SCAN tends to overestimate a metal's moments, so they may be too large or spurious.", "The methods differ by over half on the largest moment, which is part of their spread."]}, "run_times": ["r²SCAN relaxation of a bulk crystal, in VASP, 2 runs (1 atoms): 15 to 30 s each on 16 vCPUs (AMD EPYC).", "r²SCAN bands of a bulk crystal, in VASP (1 atoms): 231 s on 16 vCPUs (Intel Xeon).", "PBEsol relaxation of a bulk crystal, in VASP, 2 runs (1 atoms): 5 to 12 s each on 16 vCPUs (AMD EPYC).", "PBEsol bands of a bulk crystal, in VASP (1 atoms): 99 s on 16 vCPUs (AMD EPYC).", "RPBE relaxation of a bulk crystal, in VASP, 2 runs (1 atoms): 14 to 16 s each on 16 vCPUs (AMD EPYC).", "RPBE bands of a bulk crystal, in VASP (1 atoms): 103 s on 16 vCPUs (AMD EPYC).", "PBEsol relaxation of a film, in VASP, 10 runs (3 to 7 atoms): 28 to 1,356 s each on 16 vCPUs (AMD EPYC, Intel Xeon).", "r²SCAN relaxation of a film, in VASP, 5 runs (3 to 7 atoms): 98 to 840 s each on 16 vCPUs (AMD EPYC, Intel Xeon).", "r²SCAN single point of a film, in VASP, 8 runs (3 to 7 atoms): 114 to 819 s each on 16 vCPUs (AMD EPYC).", "r²SCAN bands of a film, in VASP, 2 runs (3 to 7 atoms): 680 to 10,534 s each on 16 vCPUs (AMD EPYC, Intel Xeon).", "r²SCAN single point of a bulk crystal, in VASP (1 atoms): 71 s on 16 vCPUs (Intel Xeon).", "PBEsol bands of a film, in VASP, 2 runs (3 to 7 atoms): 296 to 5,097 s each on 16 vCPUs (AMD EPYC).", "PBEsol single point of a bulk crystal, in VASP (1 atoms): 22 s on 16 vCPUs (AMD EPYC).", "RPBE bands of a film, in VASP, 2 runs (3 to 7 atoms): 202 to 3,716 s each on 16 vCPUs (AMD EPYC).", "RPBE single point of a bulk crystal, in VASP (1 atoms): 17 s on 16 vCPUs (AMD EPYC).", "r²SCAN relaxation of a film, in VASP, which ended unfinished (7 atoms): 1,169 s on 16 vCPUs (AMD EPYC).", "r²SCAN relaxation of a molecule, in VASP, 2 runs (2 atoms): 24 to 63 s each on 16 vCPUs (AMD EPYC).", "r²SCAN single point of a molecule, in VASP (2 atoms): 34 s on 16 vCPUs (AMD EPYC).", "PBEsol single point of a film, in VASP, 2 runs (3 to 7 atoms): 37 to 272 s each on 16 vCPUs (AMD EPYC).", "PBEsol relaxation of a molecule, in VASP, 2 runs (2 atoms): 14 to 30 s each on 16 vCPUs (AMD EPYC).", "PBEsol single point of a molecule, in VASP (2 atoms): 14 s on 16 vCPUs (AMD EPYC).", "RPBE single point of a film, in VASP, 2 runs (3 to 7 atoms): 62 to 773 s each on 16 vCPUs (AMD EPYC).", "RPBE relaxation of a molecule, in VASP, 2 runs (2 atoms): 17 to 28 s each on 16 vCPUs (AMD EPYC).", "RPBE single point of a molecule, in VASP (2 atoms): 13 s on 16 vCPUs (AMD EPYC)."]}